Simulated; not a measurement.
{"formula": "Mg3Co4Si4", "space_group": "I-43m", "property": "Bader charges", "method": {"name": "r²SCAN, with Bader's analysis of the density", "program": "our DFT code", "known_error": "In our tests on over 100 crystals, our DFT code's and VASP's mean charges of an element differed by 0.01 e in the median, and by about 0.3 e at most, in perchlorates, where our DFT code's match a calculation with all the electrons."}, "notes": ["A Bader charge is not an oxidation state: in a salt it's usually smaller, and in an alloy it also counts how the atoms share the space.", "Our own script averages the atoms' charges, and gives any maximum of the density on a bond between two like atoms of a non-metal or metalloid to those atoms.", "Electrons between the atoms, as in an electride, count as an atom's unless the density has a maximum there.", "The remaining notes are on the crystal's structure and ground state.", "r²SCAN puts the magnetic metals Cr, Fe and Co too low in energy beside many of their compounds, so one that has been made can seem unstable, most of all where that element is among its competing phases."], "values": {"mean_charges_e": {"Mg": 1.62, "Co": -1.13, "Si": -0.09}, "mean_basin_volumes_Å3": {"Mg": 6.4, "Co": 16.7, "Si": 18.6}}, "structure": {"cell": {"a": 6.842}, "sites": [["Mg", "6b", 0, 0.5, 0.5], ["Co", "8c", 0.1312, 0.1312, 0.1312], ["Si", "8c", 0.3112, 0.3112, 0.3112]], "relaxed_in": "r²SCAN", "starting_structure": "a calculated one from the Alexandria database"}, "ground_state": {"method": "r²SCAN", "program": "our DFT code", "energy_above_hull_meV_per_atom": 60, "magnetic_order": "none"}, "run_times": {"this_property": ["Our DFT code, r²SCAN single point with Bader charges (11 atoms, 500 k-points): 45 s on 4 vCPUs (Intel Xeon)."]}}